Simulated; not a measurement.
{"formula": "BaPd2S4", "space_group": "P2_1/m", "property": "band gap", "method": {"name": "HSE06, without phonons or spin–orbit coupling, but for the values that name the coupling", "program": "dft", "known_error": "In our tests on nine compounds of Pd, Pt or Ir without moments, none an oxide, fluoride or chloride, HSE06 missed the measured gap by 0.3 eV on average, either way."}, "notes": ["Coordinates of k are in the reciprocal axes of the conventional cell."], "values": {"band_gap_eV": 1.78, "gap_type": "indirect", "valence_top_at": "zone-boundary point k = (0.5, 0, 0)", "conduction_bottom_at": "zone-boundary point k = (0.5, 0, −0.5)", "least_direct_gap_eV": 2.0, "least_direct_gap_at": "zone-boundary point k = (0.5, 0, −0.5)", "band_gap_with_spin_orbit_eV": 1.78}, "structure": {"cell": {"a": 6.752, "b": 6.819, "c": 7.27, "beta": 110.03}, "sites": [["Ba", "2e", 0.2851, 0.25, 0.4945], ["Pd", "2a", 0, 0, 0], ["Pd", "2e", 0.5172, 0.25, 0.0109], ["S", "2e", 0.0264, 0.25, 0.7877], ["S", "2e", 0.7964, 0.25, 0.5096], ["S", "4f", 0.3676, 0.0047, 0.1443]], "relaxed_in": "r²SCAN", "starting_structure": "a calculated one from the Materials Project"}, "ground_state": {"method": "r²SCAN", "program": "dft", "energy_above_hull_meV_per_atom": 0, "band_gap_eV": 1.07, "magnetic_order": "none"}, "notes_on_the_results": {"notes": ["Spin–orbit coupling doesn't change the gap in r²SCAN on this structure, and so is taken not to change HSE06's."]}, "run_times": {"this_property": ["HSE06 single point with band energies (14 atoms, 48 k-points, bands at 3 k-points): 2.2 min on 16 vCPUs (Intel Xeon).", "r²SCAN+SOC single point with band energies (14 atoms, 36 k-points, with a search for the band edges): 5.5 min on 16 vCPUs (Intel Xeon).", "Together these used 2.0 vCPU-hours.", "Of these, the runs added for a study of the band edges with spin–orbit coupling used 88 vCPU-minutes."]}}